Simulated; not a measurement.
{"formula": "Sr6Nb2O11", "space_group": "P1", "property": "electric field gradients and quadrupole couplings", "method": {"name": "r²SCAN", "program": "dft", "known_error": "In our tests on 74 crystals, 83 quadrupole couplings of various elements lay typically 10% from the measured ones, and within 25% four times in five, though small ones can be far off."}, "notes": ["The gradients are for atoms at rest. Vzz is the tensor's principal value of largest size. A coupling is the size of eQVzz/h, for the isotope's tabulated quadrupole moment Q (Stone, IAEA, INDC(NDS)-0833, 2021). A site's number counts its element's sites in the structure's order.", "The remaining notes are on the crystal's structure and ground state.", "In a wide-gap oxide of Ti, V, Nb, Ta, Mo or W, the gap in r²SCAN is typically 0 to 15% below the measured edge of absorption, by our tests."], "caution": "Some of these results are doubtful; see the notes after them.", "structure": {"cell": {"a": 5.973, "b": 5.945, "c": 19.327, "alpha": 97.98, "beta": 91.18, "gamma": 119.96}, "sites": [["Sr", "1a", 0, 0, 0], ["Sr", "1a", 0.0402, 0.9169, 0.8109], ["Sr", "1a", 0.0901, 0.1156, 0.1833], ["Sr", "1a", 0.2728, 0.4516, 0.599], ["Sr", "1a", 0.3151, 0.6245, 0.9699], ["Sr", "1a", 0.3553, 0.5862, 0.7816], ["Sr", "1a", 0.4587, 0.8468, 0.311], ["Sr", "1a", 0.6009, 1.0775, 0.4998], ["Sr", "1a", 0.6357, 0.1645, 0.6831], ["Sr", "1a", 0.7227, 0.3863, 0.0987], ["Sr", "1a", 0.8093, 0.5013, 0.2816], ["Sr", "1a", 0.9071, 0.7331, 0.4705], ["Nb", "1a", 0.2636, 0.2915, 0.3907], ["Nb", "1a", 0.4068, 0.7485, 0.1404], ["Nb", "1a", 0.6747, 0.3492, 0.8907], ["Nb", "1a", 0.9593, 0.8155, 0.6406], ["O", "1a", 0.0843, 0.2491, 0.4709], ["O", "1a", 0.1079, 0.9038, 0.3648], ["O", "1a", 0.123, 0.3369, 0.3099], ["O", "1a", 0.2085, 0.1609, 0.7025], ["O", "1a", 0.2441, 0.8657, 0.5776], ["O", "1a", 0.0618, 0.6179, 0.698], ["O", "1a", 0.1587, 0.3927, 0.0873], ["O", "1a", 0.1308, 0.7206, 0.2017], ["O", "1a", 0.2947, 0.9233, 0.0756], ["O", "1a", 0.3184, 0.2197, 0.9191], ["O", "1a", 0.4964, 0.6784, 0.4183], ["O", "1a", 0.5422, 1.0891, 0.81], ["O", "1a", 0.5953, 0.2913, 0.3895], ["O", "1a", 0.6749, 0.772, 0.0761], ["O", "1a", 0.5281, 0.5804, 0.2044], ["O", "1a", 0.6754, 0.6815, 0.8899], ["O", "1a", 0.6558, 0.0994, 0.1977], ["O", "1a", 0.7071, 0.4818, 0.5757], ["O", "1a", 0.8453, 1.0058, 0.586], ["O", "1a", 0.685, 0.7641, 0.7037], ["O", "1a", 0.8034, 0.2884, 0.9711], ["O", "1a", 1.033, 0.5518, 0.863]], "relaxed_in": "r²SCAN", "starting_structure": "a calculated one from the Materials Project"}, "values": {"sites": {"Sr1": {"Vzz_1e21_V_per_m2": 7.87, "asymmetry": 0.88, "isotope": "87Sr", "quadrupole_coupling_size_MHz": 58.1, "highest_NQR_line_MHz": 9.04}, "Sr2": {"Vzz_1e21_V_per_m2": -8.83, "asymmetry": 0.97, "isotope": "87Sr", "quadrupole_coupling_size_MHz": 65.1, "highest_NQR_line_MHz": 9.99}, "Sr3": {"Vzz_1e21_V_per_m2": -3.08, "asymmetry": 0.87, "isotope": "87Sr", "quadrupole_coupling_size_MHz": 22.7, "highest_NQR_line_MHz": 3.54}, "Sr4": {"Vzz_1e21_V_per_m2": 2.04, "asymmetry": 0.45, "isotope": "87Sr", "quadrupole_coupling_size_MHz": 15.0, "highest_NQR_line_MHz": 2.47}, "Sr5": {"Vzz_1e21_V_per_m2": -9.43, "asymmetry": 0.85, "isotope": "87Sr", "quadrupole_coupling_size_MHz": 69.5, "highest_NQR_line_MHz": 10.9}, "Sr6": {"Vzz_1e21_V_per_m2": 6.94, "asymmetry": 0.87, "isotope": "87Sr", "quadrupole_coupling_size_MHz": 51.2, "highest_NQR_line_MHz": 7.98}, "Sr7": {"Vzz_1e21_V_per_m2": -9.57, "asymmetry": 0.7, "isotope": "87Sr", "quadrupole_coupling_size_MHz": 70.6, "highest_NQR_line_MHz": 11.3}, "Sr8": {"Vzz_1e21_V_per_m2": 8.25, "asymmetry": 0.93, "isotope": "87Sr", "quadrupole_coupling_size_MHz": 60.8, "highest_NQR_line_MHz": 9.39}, "Sr9": {"Vzz_1e21_V_per_m2": -4.78, "asymmetry": 0.49, "isotope": "87Sr", "quadrupole_coupling_size_MHz": 35.3, "highest_NQR_line_MHz": 5.76}, "Sr10": {"Vzz_1e21_V_per_m2": 2.84, "asymmetry": 0.29, "isotope": "87Sr", "quadrupole_coupling_size_MHz": 20.9, "highest_NQR_line_MHz": 3.47}, "Sr11": {"Vzz_1e21_V_per_m2": -6.38, "asymmetry": 0.95, "isotope": "87Sr", "quadrupole_coupling_size_MHz": 47.0, "highest_NQR_line_MHz": 7.23}, "Sr12": {"Vzz_1e21_V_per_m2": -9.22, "asymmetry": 0.85, "isotope": "87Sr", "quadrupole_coupling_size_MHz": 68.0, "highest_NQR_line_MHz": 10.6}, "Nb1": {"Vzz_1e21_V_per_m2": -9.4, "asymmetry": 0.22, "Vzz_axis": "towards a neighbouring O", "isotope": "93Nb", "quadrupole_coupling_size_MHz": 72.8, "highest_NQR_line_MHz": 12.1}, "Nb2": {"Vzz_1e21_V_per_m2": -2.95, "asymmetry": 0.91, "Vzz_axis": "towards a neighbouring O", "isotope": "93Nb", "quadrupole_coupling_size_MHz": 22.8, "highest_NQR_line_MHz": 3.54}, "Nb3": {"Vzz_1e21_V_per_m2": -8.96, "asymmetry": 0.26, "Vzz_axis": "at 78° to its shortest bond (to O)", "isotope": "93Nb", "quadrupole_coupling_size_MHz": 69.3, "highest_NQR_line_MHz": 11.5}, "Nb4": {"Vzz_1e21_V_per_m2": -1.67, "asymmetry": 0.15, "Vzz_axis": "towards a neighbouring O", "isotope": "93Nb", "quadrupole_coupling_size_MHz": 12.9, "highest_NQR_line_MHz": 2.15}, "O1": {"Vzz_1e21_V_per_m2": 1.25, "asymmetry": 0.72, "isotope": "17O", "quadrupole_coupling_size_MHz": 0.777, "highest_NQR_line_MHz": 0.215}, "O2": {"Vzz_1e21_V_per_m2": 1.14, "asymmetry": 0.94, "isotope": "17O", "quadrupole_coupling_size_MHz": 0.705, "highest_NQR_line_MHz": 0.188}, "O3": {"Vzz_1e21_V_per_m2": -0.93, "asymmetry": 0.51, "isotope": "17O", "quadrupole_coupling_size_MHz": 0.574, "highest_NQR_line_MHz": 0.164}, "O4": {"Vzz_1e21_V_per_m2": 0.86, "asymmetry": 0.11, "isotope": "17O", "quadrupole_coupling_size_MHz": 0.533, "highest_NQR_line_MHz": 0.16}, "O5": {"Vzz_1e21_V_per_m2": -0.63, "asymmetry": 0.94, "isotope": "17O", "quadrupole_coupling_size_MHz": 0.388, "highest_NQR_line_MHz": 0.103}, "O6": {"Vzz_1e21_V_per_m2": -1.02, "asymmetry": 0.7, "isotope": "17O", "quadrupole_coupling_size_MHz": 0.633, "highest_NQR_line_MHz": 0.176}, "O7": {"Vzz_1e21_V_per_m2": 1.1, "asymmetry": 0.99, "isotope": "17O", "quadrupole_coupling_size_MHz": 0.683, "highest_NQR_line_MHz": 0.181}, "O8": {"Vzz_1e21_V_per_m2": 0.95, "asymmetry": 0.87, "isotope": "17O", "quadrupole_coupling_size_MHz": 0.59, "highest_NQR_line_MHz": 0.159}, "O9": {"Vzz_1e21_V_per_m2": 0.48, "asymmetry": 0.45, "isotope": "17O", "quadrupole_coupling_size_MHz": 0.295, "highest_NQR_line_MHz": 0.085}, "O10": {"Vzz_1e21_V_per_m2": -1.16, "asymmetry": 0.92, "isotope": "17O", "quadrupole_coupling_size_MHz": 0.717, "highest_NQR_line_MHz": 0.192}, "O11": {"Vzz_1e21_V_per_m2": 1.16, "asymmetry": 0.96, "isotope": "17O", "quadrupole_coupling_size_MHz": 0.715, "highest_NQR_line_MHz": 0.19}, "O12": {"Vzz_1e21_V_per_m2": -0.98, "asymmetry": 0.46, "isotope": "17O", "quadrupole_coupling_size_MHz": 0.604, "highest_NQR_line_MHz": 0.174}, "O13": {"Vzz_1e21_V_per_m2": -4.2, "asymmetry": 0.28, "isotope": "17O", "quadrupole_coupling_size_MHz": 2.6, "highest_NQR_line_MHz": 0.768}, "O14": {"Vzz_1e21_V_per_m2": -1.32, "asymmetry": 0.73, "isotope": "17O", "quadrupole_coupling_size_MHz": 0.82, "highest_NQR_line_MHz": 0.227}, "O15": {"Vzz_1e21_V_per_m2": -0.31, "asymmetry": 0.9, "isotope": "17O", "quadrupole_coupling_size_MHz": 0.193, "highest_NQR_line_MHz": 0.052}, "O16": {"Vzz_1e21_V_per_m2": -3.89, "asymmetry": 0.32, "isotope": "17O", "quadrupole_coupling_size_MHz": 2.4, "highest_NQR_line_MHz": 0.707}, "O17": {"Vzz_1e21_V_per_m2": 1.42, "asymmetry": 0.93, "isotope": "17O", "quadrupole_coupling_size_MHz": 0.881, "highest_NQR_line_MHz": 0.235}, "O18": {"Vzz_1e21_V_per_m2": -1.27, "asymmetry": 0.49, "isotope": "17O", "quadrupole_coupling_size_MHz": 0.784, "highest_NQR_line_MHz": 0.225}, "O19": {"Vzz_1e21_V_per_m2": 1.06, "asymmetry": 0.83, "isotope": "17O", "quadrupole_coupling_size_MHz": 0.657, "highest_NQR_line_MHz": 0.179}, "O20": {"Vzz_1e21_V_per_m2": -1.17, "asymmetry": 0.8, "isotope": "17O", "quadrupole_coupling_size_MHz": 0.725, "highest_NQR_line_MHz": 0.198}, "O21": {"Vzz_1e21_V_per_m2": 1.17, "asymmetry": 0.79, "isotope": "17O", "quadrupole_coupling_size_MHz": 0.726, "highest_NQR_line_MHz": 0.199}, "O22": {"Vzz_1e21_V_per_m2": 1.11, "asymmetry": 0.98, "isotope": "17O", "quadrupole_coupling_size_MHz": 0.687, "highest_NQR_line_MHz": 0.182}}}, "ground_state": {"method": "r²SCAN", "program": "dft", "energy_above_hull_meV_per_atom": 0, "magnetic_order": "none"}, "notes_on_the_results": {"notes": ["By Löwdin's projections, Nb1's d orbitals hold 3.15 electrons, and dxy + dx²−y² − (dxz + dyz)/2 − dz² is +0.07, with z along the axis of Vzz; Nb2's d orbitals hold 3.07 electrons, and dxy + dx²−y² − (dxz + dyz)/2 − dz² is −0.01, with z along the axis of Vzz; Nb3's d orbitals hold 3.15 electrons, and dxy + dx²−y² − (dxz + dyz)/2 − dz² is +0.08, with z along the axis of Vzz. These counts move charge from anions to cations, so they compare only between sites with like neighbours, and to about 0.03 electron. A positive imbalance makes Vzz more positive, but uneven p orbitals, which aren't counted, often outweigh it.", "Where the asymmetry is near 1, Vzz's sign and axis say little.", "The remaining notes are on the crystal's structure and ground state.", "The crystal's relaxation moved far from the starting structure."]}, "run_times": {"this_property": ["r²SCAN single point with electric field gradients (38 atoms, 84 k-points): 46 s on 16 vCPUs (AMD EPYC).", "r²SCAN single point (38 atoms, 84 k-points): 84 s on 16 vCPUs (AMD EPYC).", "Together these used 35 vCPU-minutes."]}}